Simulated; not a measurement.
{"material": "amorphous Sb₃₃Te₅₄Se₁₃", "family": "selector and phase-change alloys", "design": {"base": "Te", "second": "Se", "second_percent": 13, "third": "Sb", "third_percent": 33, "fourth": null, "fourth_percent": 0}, "nominal_atomic_percent": {"Sb": 33.0, "Se": 13.0, "Te": 54.0}, "method": "A learned potential (a NEP) cooled 6 melts of about 100 atoms (starting temperature 1200 K) at 0.7 to 6.3 K/ps, under 0.3 GPa, and another, PET-MAD, annealed them. r²SCAN+rVV10 then relaxed each glass's atoms and volume at 0 K. The melts were cooled under a load, which was chosen to bring six trial glasses near their measured densities. So fast a quench leaves more disorder than a real glass has, and the composition may really crystallise or unmix. The cells were relaxed in r²SCAN+rVV10 at one k-point, without spin, first by VASP and then more tightly by our DFT code, which moved a cell's atoms by up to 1.06 Å. The density, the neighbours, the spectrum and HSE06's levels are our DFT code's, of the cells as it left them. The moduli, the formation energy and any dielectric constant are VASP's, of the cells as VASP had left them. A cell counts as relaxed if no force is over 0.15 eV/Å. A learned potential proposes how the ions follow a strain or a field, and directions in which it slides are pinned. That can leave one cell's modulus a fifth too high. The moduli are Voigt's averages, an upper bound. Neighbours are counted within 0.4 Å of the sum of their covalent radii but not across four-membered rings, and their means are over the atoms. The mean bond length averages each kind of bond's median. The formation energy is from the elements' crystals and molecules, whose runs had their own cutoff and k-meshes, with no correction. The electrons' responses are plain r²SCAN's. The spectrum is our DFT code's, of independent electrons on a 2×2×2 mesh, with the empty bands raised by HSE06's shift. Tauc's line is fitted where α is 100,000 to 400,000 per cm. The index is at 1550 nm, from that spectrum alone. The index leaves out the defects' absorption, below the Tauc gap or under 0.25 eV in r²SCAN. From that cut up to the foot of the range of Tauc's fit, or to 0.2 eV above the cut if that is higher, ε₂ is capped by a curve of Tauc's form, (1 − cut/E)², which is scaled to meet the spectrum there, so that ε₂ falls to zero with no step. That shape is a choice. The index's standard error holds the cut and the cap still. A nearly gapless cell's index can be a fifth from the others'. The gap between a cell's HSE06 levels is left out where its gap at Γ in r²SCAN+rVV10 is under 0.25 eV, as such a cell may have a lower state with spin. In plain r²SCAN the mean gap of the cells whose HSE06 gaps are given is 0.52 eV at Γ, but 0.34 eV on the spectrum's mesh, so a gap at Γ can overstate a cell's band gap.", "check_against_measurements": {"summary": "Against measurements on chalcogenide films and glasses, this method's mean error, and its root-mean-square error in a change, were: density 3% low and 4% (32 cases, and 1 with no value); Young's modulus 14% low and 20% (32 cases); index 7% high and 11% (18 cases); dielectric constant κ 4% high and 24% (8 cases, and 2 with no value); Tauc gap 22% low and 29% (27 cases). Over amorphous materials of all sorts, they were 1% high and 2% for 50 bond lengths, and 1% high and 13% for 53 coordination numbers. Between like materials the Tauc gap did no better than predicting no change. There were too few cases to judge dielectric constant κ. No formation energy or thermal conductivity was compared. The check didn't have the cap on the spectrum, or our DFT code's relaxation, spectra and levels, so the errors with those are untested.", "properties": {"density": {"bar": "met", "least_change_taken_as_resolved": "10%"}, "Young's modulus": {"bar": "missed, with an error in a change of 20%, against a bar of 13% and 44% for predicting no change", "least_change_taken_as_resolved": "22%"}, "refractive index": {"bar": "missed, with an error in a change of 11%, against a bar of 3.5% and 22% for predicting no change", "least_change_taken_as_resolved": "13%"}, "mean bond length": {"bar": "missed, with an error in a change of 2.7% among films, against a bar of 2% and 22% for predicting no change", "least_change_taken_as_resolved": "4%"}, "mean coordination number": {"bar": "missed, with an error in a change of 13% (15% among films), against a bar of 10% and 69% for predicting no change", "least_change_taken_as_resolved": "17%"}}, "failed": {"Tauc gap, between like materials": "an error in a change of 29%, against a bar of 9% and 24% for predicting no change"}}, "caution": "Some of these results are doubtful; see the notes after them.", "density_g_per_cm3": {"mean": 5.755, "standard_error": 0.012, "cells": 5}, "youngs_modulus_gpa": null, "refractive_index": {"mean": 4.637, "standard_error": 0.071, "cells": 5}, "tauc_gap_ev": {"mean": 0.755, "standard_error": 0.027, "cells": 5}, "mean_coordination": {"mean": 2.586, "standard_error": 0.04, "cells": 5}, "mean_bond_length_angstrom": {"mean": 2.834, "standard_error": 0.005, "cells": 5}, "formation_energy_ev_per_atom": {"mean": -0.024, "standard_error": 0.002, "cells": 5}, "reuss_lower_bound_on_youngs_modulus_gpa": null, "neighbours": {"Sb": {"Se": {"number": 0.848, "median_distance_angstrom": 2.649}, "Te": {"number": 2.445, "median_distance_angstrom": 2.892}}, "Se": {"Sb": {"number": 2.138, "median_distance_angstrom": 2.649}, "Te": {"number": 0.046, "median_distance_angstrom": 2.807}}, "Te": {"Sb": {"number": 1.491, "median_distance_angstrom": 2.892}, "Te": {"number": 0.743, "median_distance_angstrom": 2.856}}}, "spectrum": {"note": "Near and below the gap it includes the defect states that so fast a quench leaves. There one cell's transition can dominate, and so coarse a mesh can exaggerate it. Points that those lowest transitions dominate are left out.", "photon_energy_ev": [0.8, 1.3, 1.8, 2.3, 2.8, 3.3, 3.8], "epsilon_2": [4.442, 9.933, 18.508, 22.192, 21.122, 17.231, 13.674]}, "each_cells_hse06_gap_between_levels_at_gamma_ev": [0.467, null, 0.551, 0.987, 0.948], "hse06_shift_of_the_spectrum_ev": 0.266, "each_cells_refractive_index": [4.817, 4.622, 4.742, 4.592, 4.399], "notes_on_the_results": {"why_null": "Values of youngs_modulus_gpa and reuss_lower_bound_on_youngs_modulus_gpa that aren't known to be sound are left out.", "remarks": ["4 of the 6 melts showed Bragg peaks at first, and ended amorphous only when cooled again, faster.", "1 of the 6 melts ended with crystallites or stacked layers, and is left out.", "Cell 1 gave no response to a field. As VASP had left it, its gap in r²SCAN is under 0.25 eV, which is too narrow for a finite field.", "Cell 2 gave no response to a field. As VASP had left it, its gap in r²SCAN is under 0.25 eV, which is too narrow for a finite field.", "Cell 3 gave no response to a field. As VASP had left it, its gap in r²SCAN is under 0.25 eV, which is too narrow for a finite field.", "HSE06's highest filled and lowest empty levels at Γ may be a defect's.", "HSE06's shift is how much further apart it puts the six levels on each side of the gap, on average, than r²SCAN does.", "Tauc's line is fitted to the cells' mean r²SCAN spectrum of independent electrons, raised by HSE06's shift, where α is 100,000 to 400,000 cm⁻¹.", "The cells that have a spectrum have a mean density of 5.755 g/cm³.", "These cells' mean spectrum absorbs at the index's wavelength (α is about 40,000 cm⁻¹, before any cap), so that figure is the real part.", "The index depends on the place and the shape of its cut. With a linear ramp from 0.2 eV below the cut to 0.2 eV above it, in place of the cap, it would be 4.669."]}, "run_times": ["melt and quench on a learned NEP in LAMMPS, and an anneal on PET-MAD-S 1.6, 6 runs (98 to 102 atoms): 1,110 to 2,302 s each on 4 vCPUs (AMD EPYC).", "r²SCAN+rVV10 relaxation in our DFT code, 5 runs (98 to 102 atoms): 97 to 614 s each on 8 vCPUs (AMD EPYC, Intel Xeon).", "r²SCAN optical spectrum and HSE06 levels in our DFT code, 5 runs (98 to 102 atoms): 120 to 173 s each on 16 vCPUs (AMD EPYC)."]}